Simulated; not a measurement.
{"formula": "InSb2S4F", "space_group": "C2/m", "property": "surface energy and band edges", "of": {"face": "(2 0 -1)", "termination": "S, with Sb at 1.43 Å beneath it as cut"}, "method": {"name": "r²SCAN+rVV10 on a slab, with HSE06 for the band edges that are marked so", "program": "dft", "known_error": "In our tests on ten faces, ionisation energies were on average 0.4 eV off in HSE06 and 0.8 in r²SCAN, and up to 1.1 and 1.7 too low (MgO), and seven faces' affinities 0.3 and 0.4 eV off on average, and up to 0.9 and 1.2; the surface energy is untested."}, "notes": ["The band edges are the crystal's own, and leave out the face's states in the gap.", "Layers, chains or molecules can stay where the learned potential left them, with forces under the limit, so the outer atoms' moves are unsure.", "The cut isn't flat, but goes round some atoms.", "The cut breaks 9.7 Sb–S (2.85 Å) bonds per nm², for the two new faces together.", "The slab is bare and stoichiometric. A learned potential (PET-OMat) chose its cut and starting positions, from which r²SCAN+rVV10 relaxed it, with its middle held. A reconstruction may have been missed.", "The values leave out spin–orbit coupling.", "The remaining notes are on the crystal's structure and ground state.", "The gap in r²SCAN+rVV10 is typically 20 to 30% too narrow, by our tests."], "caution": "Some of these results are doubtful; see the notes after them.", "values": {"surface_energy_J_per_m2": 0.35, "ionisation_energy_eV": 5.43, "electron_affinity_eV": 3.98, "ionisation_energy_hse06_eV": 5.65, "electron_affinity_hse06_eV": 3.76, "gap_at_face_eV": 1.11, "empty_surface_states_below_conduction_bottom_eV": 0.34, "tensile_surface_stress_averaged_over_directions_N_per_m": 0.4, "outer_atoms_move_out_from_slab_middle_A": {"S": -0.01}}, "structure": {"cell": {"a": 19.84, "b": 3.77, "c": 10.92, "beta": 116.94}, "sites": [["In", "4i", 0.164, 0, 0.4598], ["Sb", "4i", 0.1982, 0, 0.0963], ["Sb", "4i", 0.4464, 0, 0.2446], ["S", "4i", 0.0355, 0, 0.2483], ["S", "4i", 0.1844, 0, 0.855], ["S", "4i", 0.2921, 0, 0.6605], ["S", "4i", 0.4075, 0, 0.9952], ["F", "4i", 0.3712, 0, 0.4718]], "relaxed_in": "r²SCAN+rVV10", "starting_structure": "a calculated one from the Open Quantum Materials Database", "slab": {"atoms": 48, "thickness_A": 26.5, "surface_cell": {"a": 3.77, "b": 11.09, "gamma": 80.2}}}, "ground_state": {"method": "r²SCAN+rVV10", "program": "dft", "energy_above_hull_meV_per_atom": 52, "magnetic_order": "none"}, "notes_on_the_results": {"notes": ["The surface stress isn't converged with thickness: a thinner slab gives 0.6 N/m.", "Another cut of this face gives 0.37 J/m², as the mean of its two sides."]}, "run_times": {"this_property": ["The learned potential PET-OMat, first guess at the structure, which DFT may not use (16 atoms): 12 s on 4 vCPUs (AMD EPYC).", "The learned potential PET-OMat, screening and relaxations of candidate slabs, 3 runs (at most 128 atoms): from 54 s (1 face) to 4.2 min (13 faces) on 16 vCPUs, summing to 6.5 min.", "r²SCAN+rVV10 relaxation in a fixed cell, 8 runs (cell with vacuum): from 22 s (32 atoms, 10 k-points, 8 steps) to 2.5 min (48 atoms, 10 k-points, 19 steps) on 16 vCPUs, summing to 7.9 min.", "r²SCAN+rVV10 single point, 13 runs (cell with vacuum): from 8 s (32 atoms, 8 k-points) to 35 s (32 atoms, 12 k-points) on 16 vCPUs, summing to 4.0 min.", "r²SCAN+rVV10 single point, 4 runs: from 18 s (16 atoms, 36 k-points) to 57 s (32 atoms, 4 k-points, cell with vacuum) on 4 vCPUs (Intel Xeon), summing to 2.1 min.", "r²SCAN+rVV10 single point with band energies, 4 runs (48 atoms, 12 k-points, cell with vacuum): from 32 s (bands at 21 k-points) to 2.0 min (bands at 24 k-points) on 16 vCPUs, summing to 4.0 min.", "r²SCAN+rVV10 single point with band energies, 2 runs (16 atoms, bands at 1 k-point): 11 s (24 k-points) and 22 s (48 k-points) on 4 vCPUs (Intel Xeon).", "HSE06 single point with band energies (16 atoms, 48 k-points, bands at 4 k-points): 59 s on 16 vCPUs (AMD EPYC).", "HSE06 single point, 4 runs (32 atoms, cell with vacuum): from 51 s (8 k-points) to 77 s (4 k-points) on 16 vCPUs, summing to 4.1 min.", "Together these used 7.5 vCPU-hours.", "These runs were for 4 cuts of its faces together."]}}